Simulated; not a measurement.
{"molecule": "Ta(OEt)", "what": "The cross section and rate for the ionisation of ethoxotantalum by electrons, with its polarisability, in the gas", "formula": "C2H5OTa", "ligands": {"OEt": "ethoxo"}, "about": "Each species is calculated as one molecule in vacuum, in its lowest form found. Molecules are chosen to fill series, and some have never been made.", "series": ["The ions of M(OEt), in the gas", "The ions of TaX, in the gas", "The ions of TaClₙ(OEt), in the gas", "The ions of Ta(OEt)ₙ, in the gas"], "method": {"structure": "The lowest form found of the neutral, a triplet, from starts that the learned potential OrbMol-v2 proposed. It was relaxed in ωB97X-D3(BJ), in PySCF.", "cross_section": "The binary-encounter-Bethe (BEB) model of Kim and Rudd (Phys. Rev. A 50, 3954), a formula with no fitted constant, on the binding and kinetic energies of Hartree–Fock orbitals from PySCF 2.15.1. Those are in def2-TZVP. The level with the largest share (86%) of the orbital that ωB97X-D3(BJ)'s ion lacks is moved to ωB97M-V's vertical ionisation energy, as is any that lies above that, and the others keep Hartree–Fock's energies, which are often too deep. The rates depend strongly on those levels, so they're rougher than the peak. It's the total over all the ions that a collision gives, but leaves out excitation followed by autoionisation. Orbitals of like energies are listed together. Atoms beyond Ne have that basis uncontracted, and SBKJC core potentials, after Huo and Kim (Chem. Phys. Lett. 319, 576). Ionisation from those cores is left out.", "on_G₀W₀'s_levels": "The same sum, on ωB97X-D3(BJ)'s orbitals in that basis, with their binding energies from PySCF's G₀W₀ (density-fitted, by analytic continuation), and with no level moved. Each estimates a band of the photoelectron spectrum, without spin–orbit coupling, though beyond about 20 eV a real band often breaks up into satellites. Levels that DFT puts deeper than 40 eV only keep DFT's energies, and are marked so. A level's make-up is Löwdin's, in the free atoms' orbitals. Each spin has levels of its own, which only roughly stand for the ion's multiplets.", "dipole_and_polarisability": "ωB97M-V without its VV10 term, in PySCF, with all electrons in x2c-TZVPPall and diffuse functions. The polarisability is the electronic part alone, from the dipole in small static fields."}, "checks_against_measurements": ["On 1 measured peak cross section of a transition metal's compound, BEB on Hartree–Fock's levels is off by 0.30 Å² (2.0%), but that is too few to judge. BEB on G₀W₀'s levels is off by 9.7%.", "The rates, and the cross sections away from the peak, aren't checked.", "On 23 measured first photoelectron bands of transition metals' compounds (mostly closed shells), G₀W₀ is off by a mean of 0.25 eV (2.6%) and at most 0.7 eV, which passes the limit of 5% that was set beforehand. Their deeper levels aren't checked.", "On 16 measured polarisabilities (of hydrides, halides, three metallocenes and OsO4), ωB97M-V is off by a mean of 0.31 Å³ (3.6%), which passes the limit of 6% that was set beforehand, as do its trends. It had no case like this one, so this counts as unchecked."], "doubts": ["Some of these results are doubtful; see the notes after them."], "vertical_ionisation_energy_eV": {"ωB97M-V": 6.65, "PBE0-D3(BJ)": 6.33, "r²SCAN-D4": 6.2, "B2GP-PLYP-D3(BJ)": 6.44, "CCSD(T)": 6.63}, "Hartree–Fock_orbitals_[binding_eV,kinetic_eV,electrons]": [[6.1, 10.1, 1, "moved to the ionisation energy"], [8.1, 19.4, 1], [8.5, 39.1, 2], [12.8, 44.2, 2], [12.9, 49.5, 2], [14.9, 31.1, 2], [14.9, 36.2, 2], [16.5, 44.2, 2], [18.1, 30.8, 2], [18.1, 45.3, 2], [23.3, 41.1, 2], [27.8, 41.0, 2], [36.3, 71.6, 2], [46.3, 47.6, 2], [48.9, 46.3, 1], [50.4, 45.8, 3], [86.4, 36.2, 1], [88.5, 35.5, 1], [306.4, 435.9, 4], [559.7, 794.3, 2]], "BEB_cross_section_Å²": {"8 eV": 0.451, "10 eV": 1.6, "12 eV": 2.67, "15 eV": 4.14, "20 eV": 6.62, "30 eV": 9.89, "50 eV": 12.2, "70 eV": 12.5, "100 eV": 12.0, "200 eV": 9.43, "500 eV": 5.52, "1000 eV": 3.35}, "its_peak": {"eV": 67, "Å²": 12.6}, "BEB_rate_coefficient_for_Maxwellian_electrons_m³_per_s": {"kT = 2 eV": {"value": 1.6e-15, "with_the_methods'_highest_and_lowest_ionisation_energies": [1.6e-15, 2.1e-15]}, "kT = 3 eV": {"value": 7.6e-15, "with_the_methods'_highest_and_lowest_ionisation_energies": [7.6e-15, 8.8e-15]}, "kT = 5 eV": {"value": 3.1e-14, "with_the_methods'_highest_and_lowest_ionisation_energies": [3.1e-14, 3.4e-14]}, "kT = 10 eV": {"value": 1.1e-13, "with_the_methods'_highest_and_lowest_ionisation_energies": [1.1e-13, 1.2e-13]}}, "on_G₀W₀'s_levels": {"G₀W₀_levels_[binding_eV,kinetic_eV,electrons,make-up]": [[6.3, 11.9, 1, "88% Ta 6s"], [6.5, 38.3, 2, "98% Ta 5d"], [7.6, 16.7, 1, "80% Ta 6s"], [11.8, 49.8, 4, "50% O 2p, 22% C 2p"], [13.9, 36.0, 2, "43% C 2p, 30% H 1s"], [14.2, 31.8, 2, "52% C 2p, 37% H 1s"], [15.1, 42.9, 2, "50% C 2p, 34% O 2p"], [16.8, 30.1, 2, "55% C 2p, 22% H 1s"], [16.8, 46.3, 2, "40% O 2p, 34% C 2p"], [21.0, 42.8, 2, "31% C 2s, 29% H 1s"], [24.5, 42.8, 2, "50% C 2s, 25% H 1s"], [31.0, 71.7, 2, "63% O 2s"], [42.9, 47.2, 2, "100% Ta 5p", "DFT's"], [45.1, 46.2, 4, "98% Ta 5p", "DFT's"], [78.8, 36.5, 2, "99% Ta 5s", "DFT's"], [280.6, 435.5, 4, "99% C 1s", "DFT's"], [523.7, 793.8, 2, "100% O 1s", "DFT's"]], "BEB_cross_section_Å²": {"8 eV": 1.15, "10 eV": 2.76, "12 eV": 4.06, "15 eV": 5.97, "20 eV": 8.89, "30 eV": 12.5, "50 eV": 14.8, "70 eV": 15.0, "100 eV": 14.1, "200 eV": 10.9, "500 eV": 6.31, "1000 eV": 3.81}, "its_peak": {"eV": 62, "Å²": 15.0}, "BEB_rate_coefficient_for_Maxwellian_electrons_m³_per_s": {"kT = 2 eV": 2.9e-15, "kT = 3 eV": 1.2e-14, "kT = 5 eV": 4.4e-14, "kT = 10 eV": 1.5e-13}, "agreement": "Its first level, at 6.32 eV, is 4% below ωB97M-V's vertical ionisation energy without its spin–orbit shift. Its peak is 20% above that on Hartree–Fock's levels, and its rate at kT = 3 eV is 59% above theirs."}, "in_ωB97M-V": {"dipole_moment_D": 2.13, "mean_polarisability_Å³": 16.6}, "atoms_in_ωB97X-D3(BJ)_Å": "Ta 0.000 0.000 0.000; C 3.837 1.044 -0.006; C 2.600 1.895 -0.216; O 1.431 1.104 -0.132; H 3.895 0.261 -0.764; H 3.813 0.573 0.980; H 4.732 1.666 -0.075; H 2.609 2.369 -1.202; H 2.525 2.679 0.542", "notes_on_the_results": {"doubts": ["In the reference determinant of CCSD(T), Ta(OEt) is a mixture of spins (⟨S²⟩ is 2.18, against 2.00 for a pure triplet), which makes CCSD(T) and B2GP-PLYP-D3(BJ) less sure."]}, "run_times": ["ωB97X-D3(BJ) relaxations of a neutral species, with its vibrations, and its single points in four functionals and with spin–orbit coupling, and its ions at that structure, its Hartree–Fock orbitals and its dipole in small fields, in PySCF (9 atoms): 1,638 s on 4 vCPUs (AMD EPYC).", "ωB97X-D3(BJ) single points of a neutral and its cation, with the neutral's Hartree–Fock orbitals and G0W0 levels, in PySCF (9 atoms): 34 s on 4 vCPUs (AMD EPYC)."]}